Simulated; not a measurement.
{"material": "amorphous Sn₅₈Zn₄₂ oxide", "family": "amorphous oxide semiconductors", "design": {"base": "Zn", "second": "Sn", "second_percent": 58, "third": null, "third_percent": 0, "fourth": null, "fourth_percent": 0}, "nominal_atomic_percent": {"O": 61.24, "Sn": 22.48, "Zn": 16.28}, "method": "One cell of this glass, which learned potentials quenched from the melt and DFT then relaxed. One cell's values scatter about the glass's. Springs kept the hot anions from pairing. So fast a quench leaves more disorder than a real glass has, and the composition may really crystallise or unmix. VASP then calculated the cells in r²SCAN+rVV10 at one k-point, without spin. A cell counts as relaxed if no force is over 0.15 eV/Å. A learned potential proposes how the ions follow a strain or a field, and directions in which it slides are pinned. That can leave one cell's modulus a fifth too high. The moduli are Voigt's averages, an upper bound. Neighbours are counted within 1.32 times the cation's usual distance to its three nearest anions, and their means are over the cations. The mean bond length averages each kind of bond's median. The formation energy is from the elements' crystals and molecules, whose runs had their own cutoff and k-meshes, with no correction. The electrons' responses are plain r²SCAN's. The spectrum is of independent electrons on a finer mesh, with the empty bands raised by HSE06's shift. Tauc's line is fitted where α is 30,000 to 200,000 per cm, and no gap is given where it ends well below the cells' lowest transitions. The index is at 633 nm, from ε∞ in a finite field, with that spectrum's dispersion.", "check_against_measurements": {"summary": "Against measurements on dense films and bulk glasses of oxides and oxynitrides, this method's mean error, and its root-mean-square error in a change, were: density 1% low and 5% (45 cases); Young's modulus 18% low and 21% (29 cases); index 1% high and 3% (34 cases); dielectric constant κ 3% low and 37% (76 cases); Tauc gap 13% low and 23% (31 cases, and 1 with no value). Over amorphous materials of all sorts, they were 1% high and 2% for 50 bond lengths, and 1% high and 13% for 53 coordination numbers. No formation energy or thermal conductivity was compared.", "properties": {"density": {"bar": "met", "least_change_taken_as_resolved": "12%"}, "Young's modulus": {"bar": "missed, with an error in a change of 21% (23% among films), against a bar of 11% and 64% for predicting no change", "least_change_taken_as_resolved": "26%"}, "refractive index": {"bar": "missed, with an error in a change of 4.1% among films, against a bar of 3.5% and 19% for predicting no change", "least_change_taken_as_resolved": "7%"}, "dielectric constant κ": {"bar": "missed, with an error in a change of 37% (45% among films), against a bar of 15% and 90% for predicting no change", "least_change_taken_as_resolved": "57%"}, "mean bond length": {"bar": "missed, with an error in a change of 2.7% among films, against a bar of 2% and 22% for predicting no change", "least_change_taken_as_resolved": "4%"}, "mean coordination number": {"bar": "missed, with an error in a change of 13% (15% among films), against a bar of 10% and 69% for predicting no change", "least_change_taken_as_resolved": "17%"}}}, "atoms_in_the_cell": {"O": 60, "Sn": 22, "Zn": 16}, "density_g_per_cm3": 6.465, "youngs_modulus_gpa": 125.933, "mean_coordination": 5.316, "mean_bond_length_angstrom": 2.039, "formation_energy_ev_per_atom": -1.724, "bulk_modulus_gpa": 135.087, "shear_modulus_gpa": 46.828, "failures": [], "structure_from_the_learned_potential": {"cubic_cell_side_angstrom": 10.596, "positions_angstrom": {"O": [[2.167, 7.157, 3.532], [9.894, 2.37, 8.095], [7.711, 10.142, 1.377], [1.926, 10.133, 3.523], [1.475, 5.949, 9.409], [9.849, 1.176, 0.142], [4.025, 6.403, 10.114], [9.858, 8.162, 3.077], [9.288, 8.543, 5.949], [9.522, 6.487, 0.982], [1.905, 5.368, 1.725], [10.561, 2.934, 5.129], [9.686, 10.131, 8.515], [4.15, 3.868, 9.355], [8.001, 6.692, 8.845], [9.313, 4.285, 10.158], [6.06, 5.01, 7.439], [4.517, 7.132, 2.252], [6.672, 8.041, 0.405], [6.819, 4.892, 10.555], [6.378, 7.903, 6.728], [1.741, 3.117, 0.003], [7.724, 3.006, 1.811], [5.632, 1.495, 0.441], [6.62, 1.229, 3.268], [1.628, 8.614, 5.914], [4.534, 9.268, 9.717], [3.157, 6.317, 7.057], [10.405, 7.368, 7.846], [4.592, 3.339, 6.138], [4.662, 0.777, 5.02], [9.087, 5.048, 7.15], [0.878, 2.11, 2.464], [1.855, 3.944, 7.356], [2.191, 1.546, 5.311], [7.113, 8.811, 3.654], [5.387, 3.703, 3.777], [7.385, 0.712, 6.442], [3.845, 1.97, 2.525], [0.351, 5.885, 5.481], [7.176, 6.213, 2.233], [4.938, 6.084, 4.78], [9.242, 0.604, 3.542], [4.269, 8.825, 4.364], [1.562, 0.641, 7.835], [9.841, 8.714, 0.2], [9.743, 4.707, 3.071], [7.238, 2.681, 8.67], [6.896, 10.404, 9.052], [7.751, 6.027, 5.126], [2.228, 0.344, 10.561], [7.797, 3.38, 5.226], [4.52, 4.544, 1.479], [1.896, 8.355, 1.031], [10.486, 0.414, 5.88], [4.693, 9.873, 1.921], [2.56, 4.165, 4.103], [1.62, 9.016, 8.904], [4.094, 9.522, 7.082], [4.395, 1.367, 8.206]], "Sn": [[8.25, 7.098, 6.889], [3.184, 10.481, 8.744], [3.532, 5.618, 3.175], [6.204, 4.547, 5.449], [0.382, 10.189, 10.224], [5.633, 6.314, 0.732], [6.011, 10.061, 0.3], [0.302, 9.38, 7.127], [5.714, 2.701, 2.044], [3.726, 2.541, 4.456], [2.783, 4.776, 10.577], [8.403, 8.209, 1.593], [9.41, 4.594, 5.095], [7.815, 4.619, 8.762], [3.955, 4.557, 7.558], [8.329, 1.022, 8.211], [0.583, 0.978, 4.032], [5.629, 10.179, 3.674], [3.084, 8.739, 2.587], [1.127, 5.902, 7.366], [0.837, 2.192, 6.811], [8.494, 4.797, 1.394]], "Zn": [[2.642, 7.713, 9.93], [5.456, 2.417, 9.382], [10.56, 2.841, 9.965], [4.388, 7.667, 6.102], [6.431, 7.039, 3.885], [5.843, 8.972, 8.168], [0.666, 7.033, 1.832], [2.947, 10.061, 5.425], [8.66, 1.219, 1.71], [5.475, 0.748, 6.79], [7.936, 1.545, 4.744], [8.875, 9.426, 4.321], [9.819, 7.03, 9.69], [2.39, 1.745, 1.261], [0.953, 3.976, 2.861], [0.573, 7.627, 4.589]]}}, "structure_relaxed_by_dft": {"cubic_cell_side_angstrom": 10.585, "positions_angstrom": {"O": [[2.173, 7.149, 3.532], [9.873, 2.38, 8.075], [7.708, 10.144, 1.373], [1.929, 10.127, 3.506], [1.462, 5.931, 9.403], [9.827, 1.181, 0.119], [4.019, 6.396, 10.097], [9.851, 8.162, 3.077], [9.265, 8.539, 5.951], [9.498, 6.491, 0.985], [1.901, 5.355, 1.729], [10.553, 2.932, 5.125], [9.667, 10.109, 8.503], [4.141, 3.863, 9.347], [7.99, 6.685, 8.838], [9.308, 4.281, 10.155], [6.061, 5.002, 7.435], [4.512, 7.122, 2.245], [6.67, 8.033, 0.414], [6.805, 4.877, 10.534], [6.367, 7.895, 6.72], [1.75, 3.101, 0.0], [7.718, 3.005, 1.812], [5.629, 1.492, 0.444], [6.612, 1.236, 3.26], [1.63, 8.607, 5.904], [4.527, 9.254, 9.712], [3.147, 6.313, 7.049], [10.398, 7.362, 7.837], [4.591, 3.332, 6.139], [4.666, 0.777, 5.014], [9.094, 5.044, 7.145], [0.872, 2.104, 2.462], [1.855, 3.941, 7.345], [2.191, 1.537, 5.317], [7.108, 8.798, 3.635], [5.387, 3.707, 3.773], [7.389, 0.694, 6.429], [3.843, 1.96, 2.53], [0.357, 5.88, 5.468], [7.147, 6.177, 2.238], [4.92, 6.074, 4.784], [9.236, 0.601, 3.54], [4.268, 8.816, 4.354], [1.543, 0.671, 7.878], [9.848, 8.714, 0.206], [9.725, 4.699, 3.069], [7.232, 2.677, 8.654], [6.889, 10.395, 9.04], [7.744, 6.021, 5.118], [2.233, 0.328, 10.563], [7.79, 3.375, 5.228], [4.507, 4.533, 1.477], [1.898, 8.33, 1.027], [10.48, 0.409, 5.886], [4.69, 9.865, 1.91], [2.56, 4.156, 4.111], [1.62, 9.009, 8.874], [4.086, 9.521, 7.074], [4.384, 1.375, 8.194]], "Sn": [[8.231, 7.091, 6.883], [3.183, 10.476, 8.736], [3.527, 5.61, 3.177], [6.199, 4.543, 5.443], [0.381, 10.192, 10.188], [5.628, 6.306, 0.725], [6.01, 10.053, 0.295], [0.294, 9.358, 7.115], [5.708, 2.707, 2.039], [3.727, 2.532, 4.46], [2.778, 4.77, 10.572], [8.403, 8.221, 1.59], [9.401, 4.591, 5.09], [7.818, 4.611, 8.754], [3.956, 4.556, 7.553], [8.323, 1.02, 8.201], [0.581, 0.974, 4.033], [5.627, 10.17, 3.661], [3.086, 8.727, 2.575], [1.124, 5.893, 7.357], [0.841, 2.193, 6.811], [8.478, 4.797, 1.394]], "Zn": [[2.629, 7.7, 9.904], [5.453, 2.422, 9.378], [10.563, 2.844, 9.95], [4.374, 7.667, 6.095], [6.409, 7.031, 3.875], [5.824, 8.948, 8.168], [0.665, 7.012, 1.829], [2.95, 10.054, 5.416], [8.662, 1.234, 1.703], [5.48, 0.755, 6.783], [7.929, 1.546, 4.733], [8.852, 9.421, 4.328], [9.822, 7.026, 9.682], [2.39, 1.731, 1.269], [0.951, 3.969, 2.872], [0.571, 7.626, 4.572]]}}, "run_times": ["melt and quench on the learned potential PET-MAD-S 1.6 (with VASP's single points, to correct its pressure), 6 runs (98 to 101 atoms): 2,554 to 4,328 s each on 16 vCPUs (AMD EPYC).", "r²SCAN+rVV10 relaxation in VASP, 6 runs (98 to 101 atoms): 590 to 999 s each on 16 vCPUs (AMD EPYC, Intel Xeon).", "r²SCAN response to a field in VASP, 4 runs (98 atoms): 1,805 to 3,528 s each on 16 vCPUs (AMD EPYC, Intel Xeon).", "r²SCAN+rVV10 force constants in VASP, 4 runs (98 atoms): 1,539 to 3,393 s each on 16 vCPUs (AMD EPYC, Intel Xeon).", "r²SCAN+rVV10 elastic constants in VASP, 6 runs (98 to 101 atoms): 2,447 to 3,432 s each on 16 vCPUs (AMD EPYC).", "HSE06 levels in VASP, 4 runs (98 atoms): 279 to 359 s each on 16 vCPUs (AMD EPYC).", "r²SCAN optical spectrum in VASP, 4 runs (98 atoms): 1,275 to 2,646 s each on 16 vCPUs (AMD EPYC)."]}